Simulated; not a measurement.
{"material": "amorphous Sn₅₁Ge₂₉W₂₀ oxide", "nominal_atomic_percent": {"Ge": 9.06, "O": 68.75, "Sn": 15.94, "W": 6.25}, "how_its_cells_were_made": "The learned potential PET-MAD-S 1.6 cooled 6 melts of about 100 atoms (starting temperature 3500 to 4000 K) at 77 to 88 K/ps, with its pressure corrected to DFT's, to 45% of their starting temperature, and then to 300 K in a few ps. VASP, in r²SCAN+rVV10 without spin, then relaxed each glass's atoms and volume at 0 K. Springs kept the hot anions from pairing. So fast a quench leaves more disorder than a real glass has, and the composition may really crystallise or unmix.", "cell": "Number 2 of 6. One cell's values scatter about the glass's.", "atoms_in_the_cell": {"Ge": 9, "O": 68, "Sn": 16, "W": 6}, "structure": {"method": "A learned potential's quench, last relaxed in r²SCAN+rVV10 by our DFT code.", "cubic_cell_side_angstrom": 10.796, "positions_angstrom": {"Ge": [[3.76, 6.84, 0.18], [5.39, 7.33, 8.38], [8.15, 2.58, 7.83], [9.48, 6.44, 3.54], [2.43, 10.53, 9.14], [0.62, 0.84, 1.2], [1.24, 2.63, 8.36], [1.19, 6.9, 1.97], [7.84, 8.03, 10.38]], "O": [[0.02, 1.38, 7.81], [2.39, 0.78, 1.49], [5.13, 2.92, 10.06], [0.52, 2.53, 1.91], [10.02, 4.83, 4.08], [5.37, 3.23, 2.56], [6.42, 5.12, 9.84], [4.42, 5.71, 1.31], [9.76, 0.97, 0.42], [8.23, 1.11, 8.76], [1.86, 0.18, 4.33], [2.58, 1.66, 9.12], [10.11, 9.49, 7.94], [0.94, 10.77, 10.22], [0.95, 8.68, 5.93], [2.63, 3.53, 0.47], [4.07, 4.31, 6.07], [7.75, 6.28, 3.65], [3.93, 10.75, 10.18], [2.25, 8.78, 8.97], [8.19, 1.56, 6.03], [4.25, 6.28, 9.34], [8.23, 9.03, 6.18], [10.66, 7.0, 7.46], [6.91, 1.21, 3.59], [0.4, 2.81, 9.94], [9.14, 9.27, 10.52], [5.98, 10.16, 5.02], [4.57, 1.58, 4.83], [10.79, 2.37, 4.8], [7.5, 6.84, 0.88], [2.6, 6.48, 7.03], [6.96, 3.87, 5.08], [7.39, 1.38, 0.88], [6.91, 9.51, 0.68], [9.15, 3.7, 6.8], [1.64, 4.87, 5.12], [4.72, 8.25, 0.04], [8.68, 2.8, 2.94], [1.39, 5.13, 2.16], [2.14, 7.36, 0.59], [2.28, 10.63, 7.24], [0.79, 4.39, 7.83], [6.01, 7.62, 5.42], [1.74, 7.96, 3.21], [5.8, 5.82, 7.42], [4.88, 1.1, 1.55], [8.74, 3.9, 9.13], [7.17, 4.35, 1.54], [8.54, 6.37, 6.48], [4.16, 9.88, 2.91], [2.85, 2.97, 3.52], [9.88, 4.43, 0.91], [3.47, 8.61, 5.14], [10.19, 10.45, 5.29], [5.26, 5.47, 4.07], [1.0, 5.47, 10.14], [10.0, 7.81, 4.54], [10.74, 10.3, 2.21], [6.42, 3.18, 7.76], [8.34, 9.76, 3.23], [3.46, 4.13, 8.4], [10.2, 7.0, 2.02], [6.85, 8.11, 8.95], [8.94, 6.53, 9.61], [2.02, 2.6, 6.69], [5.61, 7.93, 2.81], [4.61, 8.59, 7.56]], "Sn": [[9.9, 0.16, 9.3], [0.58, 9.38, 3.92], [2.68, 8.56, 7.04], [0.98, 0.95, 6.0], [3.48, 0.97, 3.3], [9.61, 5.39, 7.96], [4.97, 9.89, 1.03], [7.95, 10.66, 4.97], [8.88, 3.16, 4.88], [3.63, 1.88, 0.11], [0.99, 3.66, 3.58], [6.12, 6.01, 2.29], [8.24, 5.03, 0.0], [8.57, 10.43, 1.41], [6.79, 5.82, 5.57], [4.76, 3.5, 4.42]], "W": [[0.84, 4.12, 0.38], [2.43, 4.75, 6.71], [5.09, 8.75, 4.39], [9.92, 8.38, 6.53], [6.99, 2.41, 2.27], [5.28, 4.2, 8.8]]}}, "density": {"method": "The volume that VASP's r²SCAN+rVV10 gave after the learned potential's quench.", "known_error": "It was 4% from the measured density (root mean square) in 45 oxide glasses and dense films.", "g_per_cm3": 6.26}, "thermal_conductivity": {"method": "Calculated by the harmonic theory of Allen and Feldman, in r²SCAN+rVV10 without spin, by our plane-wave PAW DFT code. That relaxed the cell's atoms again at its volume, to 0.003 eV/Å, and found its force constants by perturbation theory, at 500 eV and Γ. They were interpolated to 4×4×4 wavevectors, with the long-ranged forces of the Born charges. A mode's diffusivity sums its couplings to the others by the heat flux, and we gave that sum's delta function a Gaussian's standard deviation of 1.2 meV, which is four spacings of the lower half of the modes. The modes have Bose–Einstein statistics, and the structure is frozen at every temperature. Anharmonicity, the long free paths of sound waves, any electrons' heat and a film's interfaces are left out.", "known_error": "It usually reads low, and it failed its check on films. For about 55 bulk oxide glasses at room temperature, it gave a median 0.8 of the measured value, and 0.65 to 1.1 for eight in ten. About a quarter of those were measured as diffusivities, which we multiplied by our own heat capacities. For 19 oxide and nitride films the median was 0.8 too, but that range was 0.5 to 1.6, and it predicted the changes between one laboratory's films no better than assuming none. In–Zn and In–Ga–Zn oxides read 0.45 to 0.75, and no oxide of Hf or Zr could be checked. Other temperatures are nearly unchecked, and the cold values can be much lower still, as Si₃N₄'s was at 100 K.", "at_300_k_w_per_m_k": 0.707, "along_x_y_and_z_at_300_k_w_per_m_k": [0.656, 0.719, 0.746], "by_temperature_w_per_m_k": {"100 K": 0.377, "150 K": 0.506, "200 K": 0.596, "250 K": 0.661, "300 K": 0.707, "400 K": 0.767, "500 K": 0.801, "600 K": 0.822}}, "dielectric_response": {"method": "Perturbation theory in r²SCAN+rVV10 by our DFT code, on a shifted 2×2×2 mesh, with the ions' part from the harmonic modes at Γ. One soft mode can dominate that part in a cell.", "known_error": "These weren't themselves checked against measurements. In 356 oxide cells both constants were a median 2% above those of a method in VASP, whose static constant erred by about 25% against measured oxides. That one was 1.6 to 1.8 times too high for five of nine films with much La or Zr, and only 0.4 to 0.6 of the four highest measured constants, those of Nb₂O₅, SrTa₂O₆, LaLuO₃ and a bismuth borate.", "electronic_dielectric_constant": 4.06, "static_dielectric_constant": 14.6, "mean_born_charges_e": {"Ge": 3.74, "O": -2.04, "Sn": 4.36, "W": 5.89}}, "run_times": ["r²SCAN+rVV10 relaxation, perturbation theory with a field and Allen–Feldman sums in our DFT code (99 atoms): 568 s on 16 vCPUs (AMD EPYC)."]}